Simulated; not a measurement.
{"material": "monolayer PtS₂ on Ag(110)", "family": "contacts to monolayer semiconductors", "design": {"channel": "PtS2", "contact": "Ag", "face": "(110)"}, "system": "monolayer PtS₂ on Ag(110)", "channel": "PtS₂", "contact": "Ag", "contact_structure": "fcc", "contact_face": "(110)", "method": "One unstrained sheet on a slab of the contact, relaxed in r²SCAN+rVV10 by our DFT code, with 0.1 eV of Gaussian smearing, from a structure that the learned potential PET-MAD had chosen and relaxed. The Fermi level and the electrostatic potential are from r²SCAN+rVV10 single points in our DFT code. The work of separation is from r²SCAN+rVV10 single points on the whole and its two parts, in our DFT code. The free sheet's HSE06 band edges, from our DFT code, with corrections for spin–orbit coupling and the k-mesh from r²SCAN+rVV10 in VASP 6.6.1 (our patched build), are placed by the electrostatic potential at the sheet's innermost atoms. The values are the cells' weighted mean. The sheet can shift the work function even of this contact's underside, so that is taken from a single point on each bare slab, with the contact's atoms left in place, in r²SCAN+rVV10 in our DFT code. The change in the vacuum level is counted from that bare underside too, so it includes any change that the sheet makes by moving the contact's top atoms.", "check_against_measurements": {"summary": "Against published spectra of 18 monolayers on clean conductors (such as those of Bruix et al.), hole barriers were 0.20 eV off (root mean square, and 0.64 at worst), and the change from one channel to another 0.13 eV off, while three monolayer transistors' electron barriers (Xing et al. and Liu et al.) were 0.16 to 0.63 eV under the calculated ones. The change from one contact to another is much less sure: in those spectra it was 0.23 eV off, no better than predicting no change (0.20), and in devices, mostly of thicker flakes that were calculated as one sheet, it was 0.34 eV off against 0.42, a gain that rests on one laboratory's series, with only 5 of 14 large calculated changes measured at half their size or more. One more measured contact gave no result, as its relaxation didn't settle. A later comparison, with one spectrum each of MoSSe, WSSe, PtTe₂, phosphorene, arsenene and PbI₂ (such as that of Sakano et al.), was worse: their hole barriers were 0.38 eV off (0.73 for phosphorene), and a change of channel 0.41 eV, against 0.73 for predicting none. Beyond those, only the dichalcogenides of Mo and W, PtSe₂, InSe and GaSe were compared. The other properties, the metallic compounds and most of the other contacts weren't.", "properties": {"electron barrier": {"bar": "missed, with an error of 0.23 eV in a change of contact in spectra, against 0.20 for predicting no change, though it met the bar in devices and, over all the spectra, for a change of channel", "least_change_taken_as_resolved": "0.45 eV"}, "hole barrier": {"bar": "missed, with an error of 0.23 eV in a change of contact in spectra, against 0.20 for predicting no change, though it met the bar in devices and, over all the spectra, for a change of channel", "least_change_taken_as_resolved": "0.45 eV"}}, "failed": {"a barrier's change between two contacts, against spectra": "an error in a change of 0.23 eV, against a bar of 0.40 and 0.20 for predicting no change, though it beat that against devices"}}, "limits": "This is an ideal, clean and static contact to an undoped sheet, unlike a metal that is evaporated straight onto one. The free sheet's edges are moved rigidly, which leaves out the contact's screening of the gap and the mixing of their states. Barriers read from transistors can be far lower. Only pure Fe, Co and Ni have spin, and no charge density wave is looked for, though a contact's free top layer can relax into one. A thin slab's work function and the change in its vacuum level swing with its thickness, and the sheet can settle differently on each slab. Here the two slabs' changes are 0.12 eV apart (2.9% of the work function).", "caution": "Some of these results are doubtful; see the notes after them.", "definitions": "The electron barrier is the sheet's conduction edge less the Fermi level, and the hole barrier the Fermi level less its valence edge. The spacing is between the two facing planes of atoms. The work of separation parts the two without letting either relax.", "free_sheet": {"structure": "1T", "lattice_A": [3.523, 3.523], "ionisation_energy_eV": 6.964, "electron_affinity_eV": 4.313}, "values": {"electron_barrier_eV": null, "hole_barrier_eV": null, "work_function_of_slab_underside_eV": 4.172, "vacuum_level_change_on_adding_sheet_eV": 0.835, "rigid_work_of_separation_J_per_m2": 0.903, "spacing_between_outer_planes_A": 2.316}, "cells": [{"contact_thickness": "6 planes", "contact_strains": [0.0317, -0.0325], "area_A2": 129.0, "weight": 0.5, "values": {"electron_barrier_eV": null, "hole_barrier_eV": null, "work_function_of_slab_underside_eV": 4.198, "vacuum_level_change_on_adding_sheet_eV": 0.774, "rigid_work_of_separation_J_per_m2": 0.93, "spacing_between_outer_planes_A": 2.295}, "largest_force_eV_per_A": 0.017, "structure_from_learned_potential": {"cell_A": [[0.0, 12.205, 0.0], [-10.57, -6.103, 0.0], [0.0, 0.0, 26.124]], "symbols": ["Pt", "S", "S", "Pt", "S", "S", "Pt", "S", "S", "Pt", "S", "S", "Pt", "S", "S", "Pt", "S", "S", "Pt", "S", "S", "Pt", "S", "S", "Pt", "S", "S", "Pt", "S", "S", "Pt", "S", "S", "Pt", "S", "S", "Ag", "Ag", "Ag", "Ag", "Ag", "Ag", "Ag", "Ag", "Ag", "Ag", "Ag", "Ag", "Ag", "Ag", "Ag", "Ag", "Ag", "Ag", "Ag", "Ag", "Ag", "Ag", "Ag", "Ag", "Ag", "Ag", "Ag", "Ag", "Ag", "Ag", "Ag", "Ag", "Ag", "Ag", "Ag", "Ag", "Ag", "Ag", "Ag", "Ag", "Ag", "Ag", "Ag", "Ag", "Ag", "Ag", "Ag", "Ag", "Ag", "Ag", "Ag", "Ag", "Ag", "Ag", "Ag", "Ag", "Ag", "Ag", "Ag", "Ag", "Ag", "Ag", "Ag", "Ag", "Ag", "Ag"], "positions_A": [[-11.644, 3.074, 17.844], [-11.641, 5.126, 19.074], [-9.869, 4.098, 16.595], [-8.116, 3.083, 17.87], [-8.134, 5.137, 19.093], [-6.383, 4.084, 16.561], [-9.88, 6.144, 17.818], [-9.898, 8.178, 19.069], [-8.112, 7.173, 16.555], [-11.652, 9.187, 17.8], [-11.659, 11.206, 19.085], [-9.869, 10.232, 16.601], [-6.37, 6.125, 17.828], [-6.368, 8.161, 19.093], [-4.617, 7.138, 16.574], [-8.116, 9.19, 17.842], [-8.121, 11.216, 19.12], [-6.35, 10.196, 16.566], [-9.878, 12.238, 17.864], [-9.887, 14.274, 19.124], [-8.094, 13.266, 16.603], [-2.852, 6.12, 17.828], [-2.844, 8.158, 19.096], [-1.073, 7.144, 16.64], [-4.61, 9.169, 17.832], [-4.588, 11.202, 19.093], [-2.844, 10.165, 16.599], [-6.361, 12.223, 17.859], [-6.351, 14.261, 19.107], [-4.625, 13.206, 16.55], [-2.846, 12.22, 17.807], [-2.839, 14.256, 19.052], [-1.104, 13.253, 16.546], [-4.619, 15.269, 17.812], [-4.617, 17.296, 19.075], [-2.88, 16.306, 16.568], [-0.022, 0.005, 14.27], [-1.93, 2.198, 14.242], [-4.827, -0.525, 14.276], [-7.642, -3.362, 14.317], [-0.966, 7.212, 14.183], [-3.821, 4.413, 14.215], [-6.775, 1.677, 14.287], [-9.602, -1.156, 14.228], [-2.89, 9.47, 14.191], [-5.712, 6.65, 14.258], [-8.674, 3.927, 14.273], [-8.151, 6.383, 12.848], [-10.064, -3.629, 12.826], [-2.416, -0.264, 12.804], [-5.296, 9.167, 12.818], [-9.126, 1.384, 12.818], [-1.43, 4.698, 12.8], [-4.353, 1.942, 12.828], [-7.21, -0.84, 12.829], [-0.474, 9.721, 12.806], [-3.361, 6.943, 12.798], [-6.258, 4.162, 12.846], [-5.765, 6.657, 11.356], [-7.687, -3.329, 11.356], [-10.57, -6.102, 11.356], [-2.883, 9.431, 11.356], [-6.726, 1.664, 11.356], [-9.609, -1.11, 11.356], [-1.922, 2.219, 11.356], [-4.804, -0.555, 11.356], [-8.648, 3.883, 11.356], [-0.961, 7.212, 11.356], [-3.844, 4.438, 11.356], [-3.363, 6.935, 9.873], [-5.285, -3.051, 9.873], [-8.168, 6.38, 9.873], [-0.48, 9.708, 9.873], [-4.324, 1.942, 9.873], [-7.207, -0.832, 9.873], [-10.089, -3.606, 9.873], [-2.402, -0.277, 9.873], [-6.246, 4.161, 9.873], [-9.128, 1.387, 9.873], [-1.441, 4.716, 9.873], [-0.961, 7.212, 8.368], [-2.883, 9.431, 8.368], [-5.765, 6.657, 8.368], [-8.648, 3.883, 8.368], [-1.922, 2.219, 8.368], [-4.804, -0.555, 8.368], [-7.687, -3.329, 8.368], [0.0, 0.0, 8.368], [-3.844, 4.438, 8.368], [-6.726, 1.664, 8.368], [-9.609, -1.11, 8.368], [-9.128, 1.387, 7.0], [-0.48, 9.708, 7.0], [-3.363, 6.935, 7.0], [-6.246, 4.161, 7.0], [-10.089, -3.606, 7.0], [-2.402, -0.277, 7.0], [-5.285, -3.051, 7.0], [-8.168, 6.38, 7.0], [-1.441, 4.716, 7.0], [-4.324, 1.942, 7.0], [-7.207, -0.832, 7.0]]}, "structure_after_dft": {"cell_A": [[0.0, 12.205, 0.0], [-10.57, -6.103, 0.0], [0.0, 0.0, 26.124]], "symbols": ["Pt", "S", "S", "Pt", "S", "S", "Pt", "S", "S", "Pt", "S", "S", "Pt", "S", "S", "Pt", "S", "S", "Pt", "S", "S", "Pt", "S", "S", "Pt", "S", "S", "Pt", "S", "S", "Pt", "S", "S", "Pt", "S", "S", "Ag", "Ag", "Ag", "Ag", "Ag", "Ag", "Ag", "Ag", "Ag", "Ag", "Ag", "Ag", "Ag", "Ag", "Ag", "Ag", "Ag", "Ag", "Ag", "Ag", "Ag", "Ag", "Ag", "Ag", "Ag", "Ag", "Ag", "Ag", "Ag", "Ag", "Ag", "Ag", "Ag", "Ag", "Ag", "Ag", "Ag", "Ag", "Ag", "Ag", "Ag", "Ag", "Ag", "Ag", "Ag", "Ag", "Ag", "Ag", "Ag", "Ag", "Ag", "Ag", "Ag", "Ag", "Ag", "Ag", "Ag", "Ag", "Ag", "Ag", "Ag", "Ag", "Ag", "Ag", "Ag", "Ag"], "positions_A": [[-11.632, 3.079, 17.813], [-11.633, 5.134, 19.025], [-9.862, 4.092, 16.528], [-8.105, 3.087, 17.802], [-8.113, 5.142, 19.016], [-6.368, 4.091, 16.473], [-9.873, 6.148, 17.748], [-9.885, 8.167, 19.001], [-8.103, 7.179, 16.468], [-11.642, 9.188, 17.744], [-11.657, 11.19, 19.049], [-9.865, 10.245, 16.537], [-6.359, 6.137, 17.754], [-6.364, 8.171, 19.02], [-4.594, 7.149, 16.505], [-8.106, 9.195, 17.768], [-8.095, 11.213, 19.049], [-6.327, 10.205, 16.473], [-9.866, 12.238, 17.822], [-9.858, 14.274, 19.078], [-8.084, 13.273, 16.525], [-2.843, 6.127, 17.793], [-2.853, 8.167, 19.061], [-1.06, 7.151, 16.598], [-4.598, 9.179, 17.776], [-4.588, 11.223, 19.024], [-2.821, 10.164, 16.539], [-6.35, 12.232, 17.779], [-6.333, 14.271, 19.028], [-4.609, 13.215, 16.453], [-2.836, 12.229, 17.744], [-2.837, 14.255, 18.99], [-1.102, 13.259, 16.455], [-4.604, 15.278, 17.745], [-4.619, 17.309, 19.017], [-2.865, 16.324, 16.498], [-0.018, -0.002, 14.213], [-1.934, 2.206, 14.2], [-4.825, -0.533, 14.243], [-7.647, -3.362, 14.265], [-0.963, 7.212, 14.153], [-3.832, 4.431, 14.181], [-6.765, 1.676, 14.253], [-9.602, -1.148, 14.18], [-2.886, 9.465, 14.162], [-5.719, 6.658, 14.226], [-8.669, 3.907, 14.225], [-8.153, 6.381, 12.852], [-10.068, -3.627, 12.834], [-2.417, -0.269, 12.811], [-5.296, 9.17, 12.825], [-9.124, 1.384, 12.83], [-1.432, 4.702, 12.818], [-4.35, 1.94, 12.84], [-7.208, -0.838, 12.834], [-0.475, 9.717, 12.816], [-3.362, 6.947, 12.816], [-6.256, 4.162, 12.861], [-5.765, 6.657, 11.372], [-7.687, -3.329, 11.372], [-10.57, -6.102, 11.372], [-2.883, 9.431, 11.372], [-6.726, 1.664, 11.372], [-9.609, -1.11, 11.372], [-1.922, 2.219, 11.372], [-4.804, -0.555, 11.372], [-8.648, 3.883, 11.372], [-0.961, 7.212, 11.372], [-3.844, 4.438, 11.372], [-3.363, 6.935, 9.924], [-5.285, -3.051, 9.924], [-8.168, 6.38, 9.924], [-0.48, 9.708, 9.924], [-4.324, 1.942, 9.924], [-7.207, -0.832, 9.924], [-10.089, -3.606, 9.924], [-2.402, -0.277, 9.924], [-6.246, 4.161, 9.924], [-9.128, 1.387, 9.924], [-1.441, 4.716, 9.924], [-0.961, 7.212, 8.444], [-2.883, 9.431, 8.444], [-5.765, 6.657, 8.444], [-8.648, 3.883, 8.444], [-1.922, 2.219, 8.444], [-4.804, -0.555, 8.444], [-7.687, -3.329, 8.444], [0.0, 0.0, 8.444], [-3.844, 4.438, 8.444], [-6.726, 1.664, 8.444], [-9.609, -1.11, 8.444], [-9.128, 1.387, 7.094], [-0.48, 9.708, 7.094], [-3.363, 6.935, 7.094], [-6.246, 4.161, 7.094], [-10.089, -3.606, 7.094], [-2.402, -0.277, 7.094], [-5.285, -3.051, 7.094], [-8.168, 6.38, 7.094], [-1.441, 4.716, 7.094], [-4.324, 1.942, 7.094], [-7.207, -0.832, 7.094]]}}, {"contact_thickness": "7 planes", "contact_strains": [0.0317, -0.0325], "area_A2": 129.0, "weight": 0.5, "values": {"electron_barrier_eV": null, "hole_barrier_eV": null, "work_function_of_slab_underside_eV": 4.147, "vacuum_level_change_on_adding_sheet_eV": 0.897, "rigid_work_of_separation_J_per_m2": 0.876, "spacing_between_outer_planes_A": 2.336}, "largest_force_eV_per_A": 0.029, "structure_from_learned_potential": {"cell_A": [[0.0, 12.205, 0.0], [-10.57, -6.103, 0.0], [0.0, 0.0, 27.587]], "symbols": ["Pt", "S", "S", "Pt", "S", "S", "Pt", "S", "S", "Pt", "S", "S", "Pt", "S", "S", "Pt", "S", "S", "Pt", "S", "S", "Pt", "S", "S", "Pt", "S", "S", "Pt", "S", "S", "Pt", "S", "S", "Pt", "S", "S", "Ag", "Ag", "Ag", "Ag", "Ag", "Ag", "Ag", "Ag", "Ag", "Ag", "Ag", "Ag", "Ag", "Ag", "Ag", "Ag", "Ag", "Ag", "Ag", "Ag", "Ag", "Ag", "Ag", "Ag", "Ag", "Ag", "Ag", "Ag", "Ag", "Ag", "Ag", "Ag", "Ag", "Ag", "Ag", "Ag", "Ag", "Ag", "Ag", "Ag", "Ag", "Ag", "Ag", "Ag", "Ag", "Ag", "Ag", "Ag", "Ag", "Ag", "Ag", "Ag", "Ag", "Ag", "Ag", "Ag", "Ag", "Ag", "Ag", "Ag", "Ag", "Ag", "Ag", "Ag", "Ag", "Ag", "Ag", "Ag", "Ag", "Ag", "Ag", "Ag", "Ag", "Ag", "Ag", "Ag", "Ag"], "positions_A": [[-11.643, 3.074, 19.306], [-11.641, 5.126, 20.536], [-9.868, 4.099, 18.057], [-8.115, 3.083, 19.332], [-8.134, 5.138, 20.555], [-6.383, 4.084, 18.022], [-9.879, 6.144, 19.279], [-9.898, 8.179, 20.53], [-8.112, 7.174, 18.016], [-11.651, 9.187, 19.261], [-11.659, 11.206, 20.547], [-9.868, 10.232, 18.063], [-6.37, 6.126, 19.289], [-6.368, 8.162, 20.554], [-4.616, 7.139, 18.035], [-8.116, 9.19, 19.303], [-8.121, 11.216, 20.583], [-6.35, 10.197, 18.027], [-9.877, 12.238, 19.326], [-9.886, 14.274, 20.586], [-8.094, 13.266, 18.065], [-2.852, 6.12, 19.289], [-2.844, 8.158, 20.557], [-1.072, 7.145, 18.103], [-4.609, 9.169, 19.294], [-4.587, 11.202, 20.554], [-2.843, 10.165, 18.061], [-6.361, 12.224, 19.321], [-6.35, 14.262, 20.569], [-4.626, 13.206, 18.011], [-2.846, 12.22, 19.268], [-2.839, 14.257, 20.513], [-1.104, 13.253, 18.007], [-4.619, 15.269, 19.274], [-4.617, 17.296, 20.536], [-2.88, 16.307, 18.029], [-0.023, 0.003, 15.732], [-1.93, 2.197, 15.705], [-4.827, -0.525, 15.74], [-7.642, -3.363, 15.781], [-0.966, 7.21, 15.648], [-3.82, 4.413, 15.678], [-6.776, 1.676, 15.751], [-9.603, -1.158, 15.691], [-2.89, 9.47, 15.655], [-5.71, 6.649, 15.721], [-8.675, 3.927, 15.736], [-8.151, 6.382, 14.312], [-10.064, -3.63, 14.29], [-2.416, -0.264, 14.267], [-5.296, 9.166, 14.282], [-9.127, 1.384, 14.282], [-1.43, 4.698, 14.263], [-4.354, 1.942, 14.292], [-7.21, -0.841, 14.293], [-0.475, 9.72, 14.268], [-3.361, 6.942, 14.261], [-6.258, 4.161, 14.311], [-5.765, 6.657, 12.826], [-7.687, -3.329, 12.826], [-10.57, -6.102, 12.826], [-2.883, 9.431, 12.826], [-6.726, 1.664, 12.826], [-9.609, -1.11, 12.826], [-1.922, 2.219, 12.826], [-4.804, -0.555, 12.826], [-8.648, 3.883, 12.826], [-0.961, 7.212, 12.826], [-3.844, 4.438, 12.826], [-3.363, 6.935, 11.328], [-5.285, -3.051, 11.328], [-8.168, 6.38, 11.328], [-0.48, 9.708, 11.328], [-4.324, 1.942, 11.328], [-7.207, -0.832, 11.328], [-10.089, -3.606, 11.328], [-2.402, -0.277, 11.328], [-6.246, 4.161, 11.328], [-9.128, 1.387, 11.328], [-1.441, 4.716, 11.328], [-0.961, 7.212, 9.881], [-2.883, 9.431, 9.881], [-5.765, 6.657, 9.881], [-8.648, 3.883, 9.881], [-1.922, 2.219, 9.881], [-4.804, -0.555, 9.881], [-7.687, -3.329, 9.881], [0.0, 0.0, 9.881], [-3.844, 4.438, 9.881], [-6.726, 1.664, 9.881], [-9.609, -1.11, 9.881], [-9.128, 1.387, 8.354], [-0.48, 9.708, 8.354], [-3.363, 6.935, 8.354], [-6.246, 4.161, 8.354], [-10.089, -3.606, 8.354], [-2.402, -0.277, 8.354], [-5.285, -3.051, 8.354], [-8.168, 6.38, 8.354], [-1.441, 4.716, 8.354], [-4.324, 1.942, 8.354], [-7.207, -0.832, 8.354], [-6.726, 1.664, 7.0], [-8.648, 3.883, 7.0], [-0.961, 7.212, 7.0], [-3.844, 4.438, 7.0], [-7.687, -3.329, 7.0], [-10.57, -6.102, 7.0], [-2.883, 9.431, 7.0], [-5.765, 6.657, 7.0], [-9.609, -1.11, 7.0], [-1.922, 2.219, 7.0], [-4.804, -0.555, 7.0]]}, "structure_after_dft": {"cell_A": [[0.0, 12.205, 0.0], [-10.57, -6.103, 0.0], [0.0, 0.0, 27.587]], "symbols": ["Pt", "S", "S", "Pt", "S", "S", "Pt", "S", "S", "Pt", "S", "S", "Pt", "S", "S", "Pt", "S", "S", "Pt", "S", "S", "Pt", "S", "S", "Pt", "S", "S", "Pt", "S", "S", "Pt", "S", "S", "Pt", "S", "S", "Ag", "Ag", "Ag", "Ag", "Ag", "Ag", "Ag", "Ag", "Ag", "Ag", "Ag", "Ag", "Ag", "Ag", "Ag", "Ag", "Ag", "Ag", "Ag", "Ag", "Ag", "Ag", "Ag", "Ag", "Ag", "Ag", "Ag", "Ag", "Ag", "Ag", "Ag", "Ag", "Ag", "Ag", "Ag", "Ag", "Ag", "Ag", "Ag", "Ag", "Ag", "Ag", "Ag", "Ag", "Ag", "Ag", "Ag", "Ag", "Ag", "Ag", "Ag", "Ag", "Ag", "Ag", "Ag", "Ag", "Ag", "Ag", "Ag", "Ag", "Ag", "Ag", "Ag", "Ag", "Ag", "Ag", "Ag", "Ag", "Ag", "Ag", "Ag", "Ag", "Ag", "Ag", "Ag", "Ag", "Ag"], "positions_A": [[-11.637, 3.078, 19.309], [-11.638, 5.131, 20.525], [-9.868, 4.088, 18.028], [-8.11, 3.086, 19.304], [-8.116, 5.137, 20.521], [-6.371, 4.091, 17.986], [-9.876, 6.144, 19.252], [-9.884, 8.164, 20.506], [-8.108, 7.172, 17.978], [-11.644, 9.189, 19.251], [-11.654, 11.196, 20.551], [-9.87, 10.237, 18.035], [-6.362, 6.135, 19.26], [-6.366, 8.171, 20.524], [-4.599, 7.148, 18.01], [-8.112, 9.192, 19.27], [-8.1, 11.212, 20.549], [-6.338, 10.204, 17.986], [-9.871, 12.237, 19.318], [-9.865, 14.272, 20.575], [-8.094, 13.268, 18.031], [-2.844, 6.129, 19.295], [-2.853, 8.172, 20.561], [-1.065, 7.148, 18.09], [-4.6, 9.182, 19.278], [-4.589, 11.226, 20.527], [-2.825, 10.166, 18.035], [-6.353, 12.233, 19.283], [-6.335, 14.272, 20.533], [-4.611, 13.22, 17.965], [-2.837, 12.23, 19.247], [-2.839, 14.258, 20.498], [-1.098, 13.256, 17.964], [-4.604, 15.28, 19.251], [-4.619, 17.311, 20.524], [-2.864, 16.323, 18.003], [-0.02, -0.002, 15.67], [-1.937, 2.206, 15.662], [-4.823, -0.529, 15.703], [-7.65, -3.361, 15.717], [-0.964, 7.213, 15.622], [-3.839, 4.431, 15.654], [-6.766, 1.679, 15.712], [-9.6, -1.139, 15.65], [-2.887, 9.454, 15.632], [-5.724, 6.656, 15.693], [-8.668, 3.906, 15.688], [-8.155, 6.379, 14.293], [-10.071, -3.623, 14.277], [-2.419, -0.271, 14.256], [-5.293, 9.17, 14.27], [-9.126, 1.382, 14.274], [-1.434, 4.702, 14.264], [-4.349, 1.943, 14.281], [-7.207, -0.837, 14.279], [-0.478, 9.716, 14.26], [-3.364, 6.944, 14.261], [-6.256, 4.163, 14.301], [-5.765, 6.657, 12.821], [-7.687, -3.329, 12.821], [-10.57, -6.102, 12.821], [-2.883, 9.431, 12.821], [-6.726, 1.664, 12.821], [-9.609, -1.11, 12.821], [-1.922, 2.219, 12.821], [-4.804, -0.555, 12.821], [-8.648, 3.883, 12.821], [-0.961, 7.212, 12.821], [-3.844, 4.438, 12.821], [-3.363, 6.935, 11.338], [-5.285, -3.051, 11.338], [-8.168, 6.38, 11.338], [-0.48, 9.708, 11.338], [-4.324, 1.942, 11.338], [-7.207, -0.832, 11.338], [-10.089, -3.606, 11.338], [-2.402, -0.277, 11.338], [-6.246, 4.161, 11.338], [-9.128, 1.387, 11.338], [-1.441, 4.716, 11.338], [-0.961, 7.212, 9.911], [-2.883, 9.431, 9.911], [-5.765, 6.657, 9.911], [-8.648, 3.883, 9.911], [-1.922, 2.219, 9.911], [-4.804, -0.555, 9.911], [-7.687, -3.329, 9.911], [0.0, 0.0, 9.911], [-3.844, 4.438, 9.911], [-6.726, 1.664, 9.911], [-9.609, -1.11, 9.911], [-9.128, 1.387, 8.395], [-0.48, 9.708, 8.395], [-3.363, 6.935, 8.395], [-6.246, 4.161, 8.395], [-10.089, -3.606, 8.395], [-2.402, -0.277, 8.395], [-5.285, -3.051, 8.395], [-8.168, 6.38, 8.395], [-1.441, 4.716, 8.395], [-4.324, 1.942, 8.395], [-7.207, -0.832, 8.395], [-6.726, 1.664, 7.054], [-8.648, 3.883, 7.054], [-0.961, 7.212, 7.054], [-3.844, 4.438, 7.054], [-7.687, -3.329, 7.054], [-10.57, -6.102, 7.054], [-2.883, 9.431, 7.054], [-5.765, 6.657, 7.054], [-9.609, -1.11, 7.054], [-1.922, 2.219, 7.054], [-4.804, -0.555, 7.054]]}}], "notes_on_the_results": {"why_null": "Values of electron_barrier_eV and hole_barrier_eV that aren't known to be sound are left out.", "notes": ["some of the sheet's atoms lie about a bond's length from the contact's, so mixed states may lie in its gap"]}, "run_times": ["starting structure from the learned potential PET-MAD, 2 runs (102 to 113 atoms): 48 to 52 s each on 16 vCPUs (AMD EPYC).", "r²SCAN+rVV10 relaxation in our DFT code, 2 runs (102 to 113 atoms): 261 to 288 s each on 60 vCPUs (AMD EPYC).", "r²SCAN+rVV10 single point in our DFT code, 2 runs (102 to 113 atoms): 163 to 175 s each on 60 vCPUs (AMD EPYC).", "r²SCAN+rVV10 single points on the whole and its two parts in our DFT code (102 atoms): 118 s on 60 vCPUs (AMD EPYC).", "r²SCAN+rVV10 single points on the whole and its two parts in our DFT code (113 atoms): 400 s on 60 vCPUs (AMD EPYC).", "single point in r²SCAN+rVV10, in our DFT code, 2 runs (66 to 77 atoms): 78 to 211 s each on 16 vCPUs (AMD EPYC, Intel Xeon)."]}